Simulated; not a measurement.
{"formula": "TaTeBr9", "space_group": "P2_1/m", "property": "band gap", "method": {"name": "HSE06, without phonons or spin–orbit coupling, but for the values that name the coupling", "program": "dft", "known_error": ""}, "notes": ["HSE06's band edges were sought on its k-mesh, at points where the ground state's bands lie at or near their edges, and where its own levels pointed to a narrower gap. So a place that symmetry doesn't fix is usually taken from those bands, and is only rough.", "The change that spin–orbit coupling makes to the gap is from HSE06 made self-consistent with it.", "Coordinates of k are in the reciprocal axes of the conventional cell."], "values": {"band_gap_eV": 2.76, "gap_type": "indirect", "valence_top_at": "zone-boundary point k = (0, 0, 0.5)", "conduction_bottom_at": "near k = (0.5, 0.22, 0)", "least_direct_gap_eV": 2.82, "least_direct_gap_at": "zone-boundary point k = (0.5, 0, 0)", "band_gap_with_spin_orbit_eV": 2.67, "least_direct_gap_with_spin_orbit_eV": 2.71}, "structure": {"cell": {"a": 6.578, "b": 11.352, "c": 9.908, "beta": 103.42}, "sites": [["Ta", "2e", 0.1385, 0.25, 0.138], ["Te", "2e", 0.2603, 0.25, 0.5409], ["Br", "2e", 0.5026, 0.25, 0.3155], ["Br", "2e", 0.7797, 0.25, 0.0008], ["Br", "2e", 0.9627, 0.25, 0.6617], ["Br", "4f", 0.0347, 0.0947, 0.3066], ["Br", "4f", 0.2582, 0.0905, 0.0113], ["Br", "4f", 0.4655, 0.0833, 0.6766]], "relaxed_in": "r²SCAN+rVV10", "starting_structure": "a calculated one from the Materials Project"}, "ground_state": {"method": "r²SCAN+rVV10", "program": "dft", "energy_above_hull_meV_per_atom": 5, "band_gap_eV": 2.18, "band_gap_with_spin_orbit_eV": 2.09, "magnetic_order": "none"}, "run_times": {"this_property": ["HSE06 single point with band energies (22 atoms, 12 k-points, bands at 9 k-points): 33 s on 32 vCPUs (AMD EPYC).", "HSE06 single point with band energies (22 atoms, 6 k-points, bands at 5 k-points): 24 s on 16 vCPUs (AMD EPYC).", "HSE06+SOC single point with band energies (22 atoms, 6 k-points, bands at 5 k-points): 1.7 min on 32 vCPUs (AMD EPYC).", "Together these used 78 vCPU-minutes."]}}